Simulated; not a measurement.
{"formula": "Ca3Au", "space_group": "Cmcm", "property": "optical response and colour of a metal", "method": {"name": "r²SCAN", "program": "dft", "known_error": "In our tests on 21 metals, its reflectance near 633 nm missed the measured one by 4 percentage points in the median, but by 19 to 28 in copper, TiN and AuAl₂, and in an earlier test by 38 in VN."}, "notes": ["The spectrum is that of independent particles, without local fields or spin–orbit coupling. The free electrons' damping isn't calculated, but taken as 0.1 eV. The transitions between bands are smeared by 0.1 eV, and their lifetimes, which would smooth peaks and dips, are left out.", "A reflectance is a flat surface's at normal incidence, and the colour is that of its mirror reflection in daylight. They and ε are means over polarisations. The film is free-standing and has that mean ε, and the sunlight is AM1.5G. The sphere is far smaller than the wavelength, and a value for a range is a mean over photon energy.", "r²SCAN puts the filled d bands of Au too high, so any transitions from them begin too low, in a true metal by some tenths of an eV.", "The lowest plasmon is taken as the first energy at which ε₁ rises through zero with an ε₂ under 2, or under 5 if that zero is sharp. The strongest peak of energy loss can lie far higher."], "structure": {"cell": {"a": 4.127, "b": 13.222, "c": 9.678}, "sites": [["Ca", "4c", 0, 0.0753, 0.25], ["Ca", "8f", 0, 0.3531, 0.0651], ["Au", "4c", 0, 0.7439, 0.25]], "relaxed_in": "r²SCAN", "starting_structure": "a calculated one from the Alexandria database"}, "values": {"unscreened_plasma_energy_of_free_electrons_eV": 3.66, "least_unscreened_plasma_energy_over_polarisations_eV": 3.25, "polarisation_of_plasmon_and_onset": "along c", "lowest_plasmon_eV": 3.91, "interband_onset_eV": null, "width_of_clear_window_above_plasmon_eV": 0.0, "reflectance_percent": {"450 nm": 64, "550 nm": 71, "633 nm": 70, "650 nm": 69}, "permittivity_at_633_nm": {"ε1": -9.0, "ε2": 7.9}, "interband_ε2": {"0.5 eV": 55, "0.75 eV": 39, "1 eV": 30, "1.25 eV": 16, "1.5 eV": 8.5, "2 eV": 7.2, "3 eV": 1.9, "5 eV": 3.8}, "plasmonic_quality_−ε1/ε2_at_633_nm": 1.1, "colour_CIELAB": {"L*": 87, "a*": -2, "b*": 5, "C*": 6}, "sunlight_absorbed_by_an_opaque_piece_percent": 28, "daylight_through_a_10_nm_film_percent": 53, "width_of_hyperbolic_range_eV": 0.0, "absorption_of_a_small_sphere_in_water_um2_per_um3": {"400 to 700 nm": 66, "700 to 1350 nm": 6.1}, "mean_interband_ε2_from_800_to_2500_nm": 28}, "ground_state": {"method": "r²SCAN", "program": "dft", "energy_above_hull_meV_per_atom": 10, "magnetic_order": "none"}, "notes_on_the_results": {"notes": ["The free electrons' plasma energy is 3.66 eV (3.3 along a, 3.7 along b and 3.9 along c). The plasmon is given for light polarised along c, where the crystal conducts best. With the transitions between bands, the lowest plasmon lies at 3.91 eV, where that polarisation's ε₁ rises through zero and ε₂, with the free electrons' part, is 1.3. By axis, the lowest plasmons are: 3.69 eV along a, 3.74 eV along b and 3.91 eV along c.", "Up to 8 eV, the mean ε₂ of the transitions between bands has a local peak of 4.1 at 5.3 eV. For light polarised along c, the ε₂ of the transitions between bands is already over 1 at 0.3 eV, the lowest energy that is looked at, so no onset is given. It is over 1 at the plasmon, so no clear window, in which it would stay under 1, opens there.", "At 633 nm, depending on the polarisation, it reflects 66% along a, 75% along b and 67% along c, a contrast of 9 points.", "Between 0.5 and 5 eV, a small sphere of it in water absorbs with its most prominent peak at 2.95 eV, where its cross-section for each volume is 144 μm² per μm³ and ε is −3.1 + 2.0i for the polarisation that absorbs most. The sphere's plasmon needs ε₁ near −3.5 and a small ε₂.", "From 5.46 eV to 6.16 eV, ε₁ is negative for one polarisation and positive for another, and that is the widest of several such stretches. But to count as hyperbolic it has to be larger in size than ε₂ in both, and no such range is 0.05 eV wide. Within that stretch it comes nearest at 5.72 eV, where ε is −0.01 + 4.4i along a, −0.66 + 3.5i along b and 0.75 + 3.7i along c.", "The remaining notes are on the crystal's structure and ground state.", "Another structure of this formula, a measured one (COD 1510066) in space group Pnma, lies 8 meV per atom below the crystal."]}, "run_times": {"this_property": ["r²SCAN single point with independent-particle optics (8 atoms, 288 k-points, 144-point k-mesh for the optics, 151 bands, k·p interpolation between the k-points): 97 s on 4 vCPUs (AMD EPYC)."]}}